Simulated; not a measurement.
{"formula": "Bi2Ge3Te6", "space_group": "R-3m", "property": "large polarons", "method": {"name": "r²SCAN+rVV10, by Fröhlich's model and Feynman's solution of it, from the band masses, the Born charges and the vibrations at Γ, with the response to a field in r²SCAN", "program": "dft", "known_error": "In our tests on six simple semiconductors and halides, the electrons' coupling lay within 20% of the value that follows from measurements in five (listed by Devreese, arXiv:cond-mat/0004497) and was half of it in CuCl (whose measured phonon we took from memory), and holes, edges of d or f bands and compounds of Pb, Bi or Po weren't tested."}, "notes": ["The values leave out spin–orbit coupling.", "The remaining notes are on the crystal's structure and ground state.", "The ground state's two gaps alone don't show whether spin–orbit coupling has inverted the bands.", "Without spin–orbit coupling, the gap in r²SCAN+rVV10 of a compound of Pb, Bi or Po can be far wider than the real one, as it is in PbTe and Bi₂Te₃.", "With spin–orbit coupling a gap in r²SCAN+rVV10 is usually too narrow, unless the bands are inverted, so it needn't be nearer the real one than the gap without."], "caution": "Some of these results are doubtful; see the notes after them.", "structure": {"cell": {"a": 4.282, "c": 62.696}, "sites": [["Bi", "6c", 0, 0, 0.4475], ["Ge", "3a", 0, 0, 0], ["Ge", "6c", 0, 0, 0.2795], ["Te", "6c", 0, 0, 0.0803], ["Te", "6c", 0, 0, 0.191], ["Te", "6c", 0, 0, 0.3602]], "relaxed_in": "r²SCAN+rVV10", "starting_structure": "a guess, made by putting other elements into another crystal's structure, and relaxing or resizing it with learned potentials"}, "values": {"electron_frohlich_coupling": null, "electron_polaron_binding_meV": null, "electron_polaron_mass_m_e": null, "hole_frohlich_coupling": null, "hole_polaron_binding_meV": null, "hole_polaron_mass_m_e": null, "mean_longitudinal_polar_phonon_meV": null}, "ground_state": {"method": "r²SCAN+rVV10", "program": "dft", "energy_above_hull_meV_per_atom": 43, "magnetic_order": "none"}, "notes_on_the_results": {"notes": ["A vibration at Γ is imaginary, at 72i cm⁻¹, so the crystal would distort. That vibration's kinetic energy is 64% Ge and 33% Te. The model can't be solved with that vibration. ε∞, which doesn't depend on the vibrations, is 39.14."]}, "run_times": {"this_property": ["r²SCAN+rVV10 finite-difference Γ-point phonons with their ground state (11 atoms, 169 k-points): 2.0 min on 16 vCPUs (AMD EPYC).", "r²SCAN DFPT permittivity and Born charges with their ground state (11 atoms, 169 k-points, 361-point k-mesh for the density and further k-points of its own for the field's response): 2.1 min on 16 vCPUs (AMD EPYC).", "r²SCAN+rVV10 single point with band energies (11 atoms, 100 k-points, bands at 56 k-points): 12 s on 16 vCPUs (AMD EPYC).", "r²SCAN+rVV10 single point with band energies, 5 runs (11 atoms, 100 k-points): from 16 s (bands at 15 k-points) to 19 s (bands at 16 k-points) on 4 vCPUs (AMD EPYC), summing to 87 s.", "Together these used 76 vCPU-minutes."]}}